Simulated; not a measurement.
{"formula": "GaAl3P4", "space_group": "P-43m", "property": "a dopant's or impurity's charge states, levels and formation energy", "of": {"defect": "Mo on Ga's site"}, "series": ["Guests on Ga's site in GaAl3P4 (P-43m)", "Mo on Ga's site in different crystals"], "results": {"r²SCAN": {"method": {"name": "r²SCAN supercell at one k-point, searched from several starting structures in PBEsol, corrected for its size, and set against HSE06's band edges, with the energies of the states that are stable or nearly so from a larger supercell of 96 atoms", "program": "VASP 6.6.1 for the supercells and the alignment of the band edges, and our DFT code for the host's permittivities, gap in HSE06 and competing phases, with our own scripts for the search, the relaxations and the size correction", "known_error": "As it's run here, against 33 measured levels of 4d and 5d metals on a site (21 in Si or Ge), this method was 0.18 eV off on average, or 14% of the gap (35% at worst), and mostly too high, where guessing mid-gap is 26% off. Any that it didn't find in the gap (5) count as at its edge. That passed our mark. The tests of the method as it's run here weren't blind: the calculation, and our rules for which values count, were refined after results on those cases had been seen, though nothing was fitted to them. Formation energies were checked only for 8 interstitial 3d metals in Si, and were 0.43 eV (16%) from measured ones on average, and mostly too low.", "formation_energies": "They are VASP's, all shifted by under 0.01 eV, which is our DFT code's difference from it on single points at a charge of +1, each with its own elements. That is because VASP's PAW files here are lighter."}, "values": {"host_band_gap_in_HSE06_eV": 2.31, "stable_charges": [1, 0, -1], "transition_levels": [{"charges": "+1/0", "above_valence_band_eV": 1.47, "below_conduction_band_eV": 0.84}, {"charges": "0/-1", "above_valence_band_eV": 2.09, "below_conduction_band_eV": 0.21}], "formation_energy_with_fermi_level_at_valence_band_top_eV": {"+3": 2.31, "+2": 1.8, "+1": 1.64, "0": 3.11, "-1": 5.2, "-2": 7.69}, "formation_energy_with_fermi_level_in_mid_gap_eV": 2.8, "growth_for_these_energies": {"favours_the_defect": "most", "chemical_potentials_from_elements_at_0_K_eV": {"Mo": -0.47, "Ga": -0.1}, "in_equilibrium_with": ["solid GaP from the Materials Project", "solid MoP from the Materials Project"]}, "unpaired_electrons": {"+1": 2, "0": null, "-1": null}, "capture_of_a_carrier": {"charge_before": 0, "captures": "hole", "zero_phonon_line_eV": 1.47, "relaxation_energy_eV": 0.21, "mean_phonon_energy_meV": 40, "huang_rhys_factor": 5.1, "classical_barrier_to_nonradiative_capture_eV": 1.92, "emission_peak_if_radiative_eV": 1.26, "emission_width_at_300_K_eV": 0.27}}, "bader_charges": {"method": "Bader's partition of r²SCAN's density in our DFT code, on VASP's structures and spins, in units of e. They are usually much smaller than formal charges.", "by_the_cell's_charge": {"+1": {"guest": 1.1, "atom_that_it_replaces": 0.93, "nearest_neighbours": [{"element": "P", "count": 4, "mean_charge": -1.77, "in_the_perfect_crystal": -1.89}]}, "0": {"guest": 1.01, "atom_that_it_replaces": 0.93, "nearest_neighbours": [{"element": "P", "count": 4, "mean_charge": -1.89, "in_the_perfect_crystal": -1.89}]}, "−1": {"guest": 0.88, "atom_that_it_replaces": 0.93, "nearest_neighbours": [{"element": "P", "count": 4, "mean_charge": -2.01, "in_the_perfect_crystal": -1.89}]}}}, "second_code": {"method": "Our DFT code repeated the stable states in r²SCAN as single points on VASP's structures and spins, with its own PAW files and its own energies of the elements. It then searched each for a lower electronic state, with the spin free and the atoms held. The structures, the band edges, any change in a larger supercell and any hydrogen-like estimate are taken from the first calculation, so those aren't checked.", "levels_above_valence_band": {"(+1/0)": {"VASP_eV": 1.47, "dft_eV": 1.46, "difference_as_percent_of_the_gap": -0.2}, "(0/−1)": {"VASP_eV": 2.09, "dft_eV": 2.09, "difference_as_percent_of_the_gap": -0.2}}, "formation_energy_from_the_elements_in_mid_gap": {"VASP_eV": 2.43, "dft_eV": 2.43, "difference_as_percent": -0.1}, "search_by_charge": {"+1": "It found no state more than 0.05 eV lower.", "0": "It found no state more than 0.05 eV lower.", "−1": "It found no state more than 0.05 eV lower."}}}, "HSE06": {"method": {"name": "HSE06 supercell at one k-point, with the atoms relaxed from where r²SCAN left them after a search in PBEsol, and corrected for its size, with r²SCAN's changes of energy in a larger supercell of 96 atoms", "program": "Our DFT code, after the semilocal runs in VASP 6.6.1, with our own scripts for the search, the relaxations and the size correction", "known_error": "As it's run here, against 33 measured levels of 4d and 5d metals on a site (21 in Si or Ge), this method was 0.12 eV off on average, or 10% of the gap (32% at worst), and mostly too high, where guessing mid-gap is 26% off. Any that it didn't find in the gap (6) count as at its edge. That passed our mark. The tests of the method as it's run here weren't blind: the calculation, and our rules for which values count, were refined after results on those cases had been seen, though nothing was fitted to them."}, "values": {"host_band_gap_eV": 2.31, "stable_charges": [1, 0, -1], "transition_levels": [{"charges": "+1/0", "above_valence_band_eV": 1.32, "below_conduction_band_eV": 0.99}, {"charges": "0/-1", "above_valence_band_eV": 1.97, "below_conduction_band_eV": 0.34}], "capture_of_a_carrier": {"charge_before": 0, "captures": "hole", "zero_phonon_line_eV": 1.32, "relaxation_energy_eV": 0.22, "mean_phonon_energy_meV": 42, "huang_rhys_factor": 5.1, "classical_barrier_to_nonradiative_capture_eV": 1.39, "emission_peak_if_radiative_eV": 1.1, "emission_width_at_300_K_eV": 0.27}}}, "DD-RSH-CAM": {"method": {"name": "DD-RSH-CAM supercell at one k-point, with the atoms relaxed from where r²SCAN left them after a search in PBEsol, and corrected for its size, with r²SCAN's changes of energy in a larger supercell of 96 atoms", "program": "Our DFT code, after the semilocal runs in VASP 6.6.1, with our own scripts for the search, the relaxations and the size correction", "known_error": "As it's run here, against 31 measured levels of 4d and 5d metals on a site (21 in Si or Ge), this method was 0.17 eV off on average, or 13% of the gap (32% at worst), and mostly too high, where guessing mid-gap is 25% off. Any that it didn't find in the gap (6) count as at its edge. That passed our mark. It gave no value for 2 more. The tests of the method as it's run here weren't blind: the calculation, and our rules for which values count, were refined after results on those cases had been seen, though nothing was fitted to them."}, "values": {"host_band_gap_eV": 2.46, "stable_charges": [1, 0, -1], "transition_levels": [{"charges": "+1/0", "above_valence_band_eV": 1.38, "below_conduction_band_eV": 1.08}, {"charges": "0/-1", "above_valence_band_eV": 2.05, "below_conduction_band_eV": 0.41}], "capture_of_a_carrier": {"charge_before": 0, "captures": "hole", "zero_phonon_line_eV": 1.38, "relaxation_energy_eV": 0.23, "mean_phonon_energy_meV": 42, "huang_rhys_factor": 5.5, "classical_barrier_to_nonradiative_capture_eV": 1.45, "emission_peak_if_radiative_eV": 1.15, "emission_width_at_300_K_eV": 0.28}}}}, "agreement": "The functionals r²SCAN, HSE06 and DD-RSH-CAM agree that this defect can turn positive (a donor level) or negative (an acceptor level), and that it is stable at a charge of +1, 0 and −1. A level counts here however deep it is, and needn't dope the crystal. Of the levels that can be compared, (+1/0) differs most: r²SCAN, HSE06 and DD-RSH-CAM put it 64%, 57% and 56% of the way up their gaps, and differ by 8% of the gap. These results aren't independent: the hybrids start from r²SCAN's structures and spins, or from each other's, and try no other charge, and r²SCAN takes HSE06's band edges.", "formation_energy_from_the_elements_in_mid_gap": {"about": "The guest comes from its element at 0 K, and any atom that it replaces returns to its own, so no compound limits their chemical potentials. The Fermi level is in the middle of HSE06's gap, and each method has its own lowest charge there. The elements have r²SCAN's structures and magnetic orders in each method, but for weak moments and moves worth under 0.05 eV, and any change that r²SCAN found in a larger supercell is added in each. Unless it's noted otherwise, the r²SCAN and rev-vdW-DF2 values are VASP's, shifted by our DFT code's difference from it on single points in r²SCAN. The HSE06 value comes from the same code and supercells as its levels, with no dispersion forces. The rev-vdW-DF2 value comes from single points in VASP on r²SCAN's structures and spins, at each charge within 0.5 eV of the lowest in r²SCAN. HSE06's and rev-vdW-DF2's formation energies haven't been checked against measurements. HSE06's value rests on elemental Mo, and a hybrid is poorly suited to a metal with partly filled d bands.", "r²SCAN": {"program": "VASP, shifted towards our DFT code", "charge": 1, "energy_eV": 2.43}, "HSE06": {"program": "our DFT code", "charge": 1, "energy_eV": 2.56, "by_charge_with_fermi_level_at_valence_band_top_eV": {"+1": 1.4, "0": 2.72, "−1": 4.69}}, "rev-vdW-DF2": {"program": "VASP, shifted towards our DFT code", "charge": 1, "energy_eV": 2.77}, "agreement": {"on_the_sign": "they agree", "spread_eV": 0.34, "spread_as_percent_of_the_mean_size": 13}}, "explaining_quantities": {"about": "These are for the first supercell, and the charges that came out stable, except those whose energy is only an estimate. Each functional relaxes from the last one's structure, and stops once it's predicted to gain under 8 meV more (16 in r²SCAN, after its first step), so distances may be a few hundredths of an Å off its own minimum, or still the last one's. One k-point can split bonds that should be equal, by as much as 6% for a soft centre in a narrow gap, and so a splitting of that size doesn't show a real distortion. A guest's move off its site may be false too. Orbitals are Kohn–Sham ones at the supercell's one k-point, which misses the band edges, and count from that functional's own valence-band top with no correction for the cell's charge, so they aren't transition levels. The nearest atoms needn't all be bonded.", "host_band_edges_on_r²SCAN's_structure_with_the_mean_potentials_aligned": {"r²SCAN": {"valence_band_top_eV": 0.0, "conduction_band_bottom_eV": 1.94}, "HSE06": {"valence_band_top_eV": -0.29, "conduction_band_bottom_eV": 2.02}}, "host_static_permittivity_in_r²SCAN_principal_values": [10.0, 10.0, 10.0], "r²SCAN": {"moments_and_shares": "within VASP's atomic spheres", "nearest_atoms_of_the_replaced_atom_Å": {"P": [2.37, 2.37, 2.37, 2.37]}, "by_charge": {"+1": {"nearest_atoms_Å": {"P": [2.4, 2.4, 2.4, 2.4]}, "guest_off_its_site_Å": 0.01, "largest_move_of_a_host_atom_Å": 0.05, "the_cell's_moment_μB": 2, "moment_on_the_guest_μB": 1.63, "highest_filled_orbital": {"eV": -0.15, "percent_on_the_guest": 62}, "lowest_empty_orbital": {"eV": 1.41, "percent_on_the_guest": 65}}, "0": {"is_settled": false, "nearest_atoms_Å": {"P": [2.43, 2.43, 2.43, 2.43]}, "guest_off_its_site_Å": 0.07, "largest_move_of_a_host_atom_Å": 0.13, "the_cell's_moment_μB": 3, "moment_on_the_guest_μB": 2.16, "highest_filled_orbital": {"eV": 1.24, "percent_on_the_guest": 67}, "lowest_empty_orbital": {"eV": 1.72, "percent_on_the_guest": 66}}, "-1": {"is_settled": false, "nearest_atoms_Å": {"P": [2.45, 2.46, 2.46, 2.46]}, "guest_off_its_site_Å": 0.01, "largest_move_of_a_host_atom_Å": 0.12, "the_cell's_moment_μB": 4, "moment_on_the_guest_μB": 2.63, "highest_filled_orbital": {"eV": 1.56, "percent_on_the_guest": 68}, "lowest_empty_orbital": {"eV": 1.95, "percent_on_the_guest": 67}}}}, "HSE06": {"moments_and_shares": "Hirshfeld's and Voronoi's, in our DFT code", "nearest_atoms_of_the_replaced_atom_Å": {"P": [2.37, 2.37, 2.37, 2.37]}, "by_charge": {"+1": {"nearest_atoms_Å": {"P": [2.37, 2.37, 2.37, 2.37]}, "guest_off_its_site_Å": 0.01, "largest_move_of_a_host_atom_Å": 0.04, "the_cell's_moment_μB": 2, "moment_on_the_guest_μB": 1.59, "highest_filled_orbital": {"eV": -0.32, "percent_on_the_guest": 30}, "lowest_empty_orbital": {"eV": 1.84, "percent_on_the_guest": 36}}, "0": {"nearest_atoms_Å": {"P": [2.41, 2.41, 2.41, 2.42]}, "guest_off_its_site_Å": 0.08, "largest_move_of_a_host_atom_Å": 0.12, "the_cell's_moment_μB": 3, "moment_on_the_guest_μB": 2.2, "highest_filled_orbital": {"eV": 1.09, "percent_on_the_guest": 37}, "lowest_empty_orbital": {"eV": 2.14, "percent_on_the_guest": 36}}, "-1": {"nearest_atoms_Å": {"P": [2.45, 2.45, 2.45, 2.45]}, "guest_off_its_site_Å": 0.01, "largest_move_of_a_host_atom_Å": 0.12, "the_cell's_moment_μB": 4, "moment_on_the_guest_μB": 2.76, "highest_filled_orbital": {"eV": 1.44, "percent_on_the_guest": 39}, "lowest_empty_orbital": {"eV": 2.4, "percent_on_the_guest": 37}}}}, "DD-RSH-CAM": {"moments_and_shares": "Hirshfeld's and Voronoi's, in our DFT code", "nearest_atoms_of_the_replaced_atom_Å": {"P": [2.38, 2.38, 2.38, 2.38]}, "by_charge": {"+1": {"nearest_atoms_Å": {"P": [2.38, 2.38, 2.38, 2.38]}, "guest_off_its_site_Å": 0.01, "largest_move_of_a_host_atom_Å": 0.04, "the_cell's_moment_μB": 2, "moment_on_the_guest_μB": 1.68, "highest_filled_orbital": {"eV": -0.45, "percent_on_the_guest": 19}, "lowest_empty_orbital": {"eV": 2.04, "percent_on_the_guest": 35}}, "0": {"nearest_atoms_Å": {"P": [2.41, 2.41, 2.41, 2.41]}, "guest_off_its_site_Å": 0.09, "largest_move_of_a_host_atom_Å": 0.12, "the_cell's_moment_μB": 3, "moment_on_the_guest_μB": 2.27, "highest_filled_orbital": {"eV": 1.02, "percent_on_the_guest": 35}, "lowest_empty_orbital": {"eV": 2.35, "percent_on_the_guest": 35}}, "-1": {"nearest_atoms_Å": {"P": [2.45, 2.45, 2.45, 2.45]}, "guest_off_its_site_Å": 0.02, "largest_move_of_a_host_atom_Å": 0.11, "the_cell's_moment_μB": 4, "moment_on_the_guest_μB": 2.84, "highest_filled_orbital": {"eV": 1.38, "percent_on_the_guest": 38}, "lowest_empty_orbital": {"eV": 2.62, "percent_on_the_guest": 36}}}}}, "structure": {"host": {"relaxed_in": "r²SCAN", "relaxed_by": "our DFT code", "cell": {"a": 5.473}, "sites": [["Ga", "1a", 0, 0, 0], ["Al", "3c", 0, 0.5, 0.5], ["P", "4e", 0.2502, 0.2502, 0.2502]], "starting_structure": "an ordered model of a disordered alloy, made by putting other elements into a structure from the Materials Project or the Crystallography Open Database and relaxing it with the learned potential PET-OMat"}, "defect_in_r²SCAN": {"supercell_vectors_Å": [[-5.473, -5.473, 5.473], [-5.473, 5.473, 5.473], [-5.473, 0.0, -10.945]], "the_16_nearest_atoms_from_the_guest_by_charge_Å": {"+1": [["P", 1.39, 1.38, 1.38], ["P", -1.38, 1.38, -1.39], ["P", 1.38, -1.39, -1.38], ["P", -1.38, -1.39, 1.38], ["Al", -2.76, 0.02, 2.76], ["Al", -0.02, 2.76, 2.76], ["Al", 0.04, -2.76, 2.75], ["Al", -2.75, -2.76, -0.04], ["Al", -2.76, 2.76, 0.02], ["Al", 2.76, -2.76, 0.03], ["Al", -0.03, -2.76, -2.76], ["Al", 0.02, 2.75, -2.77], ["Al", 2.76, 0.02, -2.76], ["Al", 2.77, -0.03, 2.76], ["Al", 2.77, 2.76, -0.03], ["Al", -2.76, -0.03, -2.77]], "0, not settled": [["P", 1.42, 1.44, 1.34], ["P", -1.4, 1.44, -1.36], ["P", 1.47, -1.3, -1.43], ["P", -1.47, -1.31, 1.42], ["Al", 0.02, -2.66, 2.72], ["Al", -0.01, -2.65, -2.74], ["Al", -2.77, -2.68, -0.01], ["Al", 2.78, -2.67, -0.01], ["Al", 2.77, 0.07, 2.72], ["Al", -2.76, 0.07, -2.74], ["Al", 0.01, 2.8, 2.71], ["Al", 0.01, 2.8, -2.73], ["Al", -2.79, 0.08, 2.76], ["Al", -2.76, 2.81, 0.0], ["Al", 2.8, 0.08, -2.78], ["Al", 2.78, 2.82, -0.03]], "-1, not settled": [["P", -1.44, -1.37, 1.43], ["P", 1.42, -1.37, -1.46], ["P", -1.44, 1.35, -1.46], ["P", 1.45, 1.36, 1.45], ["Al", 2.73, -2.71, -0.02], ["Al", -2.73, 2.71, -0.02], ["Al", 0.0, 2.72, 2.73], ["Al", 2.73, 2.71, 0.0], ["Al", -0.01, -2.72, 2.73], ["Al", -0.01, 2.71, -2.75], ["Al", -2.74, -2.72, 0.0], ["Al", 0.0, -2.72, -2.75], ["Al", -2.78, -0.01, 2.76], ["Al", 2.77, -0.01, -2.77], ["Al", 2.78, -0.01, 2.77], ["Al", -2.78, -0.01, -2.79]]}}}, "notes": {"on all the methods": ["Charges from +3 to −3 were calculated, in a supercell of 48 atoms whose images lie 9.5 Å apart. There, at one mean-value k-point, away from Γ, VASP relaxed 42 defect structures with PBEsol, and then, with r²SCAN, the best at each charge that the defect held. A relaxation stops, often at its first step in the second functional, once it is predicted to gain under 4 meV more in the first or 8 meV in the second (16 after its first step), and that gain is counted. One that runs out of steps may have up to 50 meV left. The size correction (after Kumagai and Oba) uses a static permittivity of 10.0. Of the structures in PBEsol, 16 began from random distortions, at charges of +2, +1, 0 and −1. Where PBEsol left other forms near the best there, the lowest few were relaxed in r²SCAN too. That stage found no clearly lower state that is counted. Afterwards the best structure was relaxed again in r²SCAN with another net moment: 4 μB at −1 and 5 μB at −2. Such starting structures were picked by the spins that a hybrid or a second code had found in a first pass, by close d orbitals, or by the next charge's new spin. That gave a lower state, in the first supercell by 0.06 eV at −1 (from 0 to 4 μB) and 0.41 eV at −2 (from 1 to 5 μB).", "Only the nearest neighbours are listed, so longer bonds may be left out.", "Every value leaves out spin–orbit coupling, which in r²SCAN narrows the host's gap by 0.02 eV (1%).", "The host was relaxed with its symmetry kept. On a coarser k-mesh that both codes took, VASP's gap with the supercell's PAW files differs from our DFT code's in HSE06 by +0.003 eV (+0.1%), and in DD-RSH-CAM by +0.009 eV (+0.4%).", "DD-RSH-CAM's share of exact exchange comes from the electronic permittivity in r²SCAN, and wasn't made self-consistent. Fitted to the screening in the random-phase approximation on r²SCAN's bands, its inverse range is 1.24 Å⁻¹.", "The search can still miss a lower structure. In 91 settled defects of a random sample, twelve further random starting structures at each charge that they held lowered the least energy at some Fermi level by over 0.1 eV in 11, in r²SCAN's first supercell. The median of those falls was 0.4 eV (17% of the gap), and the largest 1.9 eV. Counting unstable charges too, 27 of 424 states fell by over 0.1 eV. This record's values include no such further random structures.", "To scale any error here, 0.1 eV is 4.3% of this crystal's gap in HSE06. The tests and other runs of ours that the methods' notes cite mostly used earlier builds of the programs."], "on r²SCAN": ["Aligned by the mean electrostatic potential, HSE06's valence-band top lies 0.29 eV below r²SCAN's, and its conduction-band bottom 0.08 eV above r²SCAN's, whose gap is 1.94 eV with the supercell's settings. Unless it is said below, a deep level stays put while those edges move, so its depth changes by that edge's shift.", "With r²SCAN, VASP also relaxed the states that are stable or nearly so in a larger supercell, of 96 atoms whose images lie 13.4 Å apart, and corrected them likewise. That changed their energies by −0.11 eV at +2, −0.06 eV at +1, −0.05 eV at 0, −0.02 eV at −1 and −0.12 eV at −2. The results include those changes, while the structures and the relaxation that follows a capture are the first cell's. Any other charge takes the change of the nearest one that was repeated. Counting from the valence-band top, the first cell alone gave (+1/0) at 1.46 eV; (0/−1) at 2.06 eV.", "At a charge of +1, with two unpaired electrons and 87% of the atoms' spin on one Mo, it has 4 P at 2.40 Å, where Ga had 4 P at 2.37 Å. At a charge of 0, with three unpaired electrons and 88% of the atoms' spin on one Mo, it has 4 P at 2.43 Å, where Ga had 4 P at 2.37 Å. At a charge of −1, with four unpaired electrons and 88% of the atoms' spin on one Mo, it has 4 P at 2.46 Å, where Ga had 4 P at 2.37 Å.", "These energies put the crystal 3 meV per atom above its competing phases of other formulas, which is within the functional's error, so it is taken as level with them, which narrows the chemical potentials' range or fixes them.", "At a charge of 0 the defect can capture a hole from the valence-band top, which frees 1.47 eV. The atoms then move, by 1.5 amu^½ Å in mass-weighted distance, and give 0.21 eV to phonons, so the emission peaks at 1.26 eV. Of that relaxation, 0.05 eV is the correction for the cell's size, mostly for the ions' polarisation beyond it. The motion and its forces are only those within the cell. By the forces that set off that motion, the phonons' mean energy is 40 meV, and so the Huang–Rhys factor is 5.1. That makes the band 0.21 eV wide at half its height in the cold, and 0.27 eV at 300 K. The two states' parabolas cross 1.9 eV up, which is the classical barrier to capture without light. Any error in HSE06's gap passes into these energies. Stiff modes rule the phonons' mean energy, so the Huang–Rhys factor is a lower bound. This isn't the light of a transition within Mo's own d or f shells, which wasn't calculated. In our tests of an earlier version of this method in GaN, emission peaks were 0.15 to 0.9 eV too low, or 4 to 26% of its gap.", "Where Mo has a partly filled d or f shell, its levels are less sure, since r²SCAN misplaces such a shell. The spin isn't settled, since in the first supercell, with one unpaired electron the charge of 0 lies only about 0.01 eV higher than with three; and with no unpaired electrons the charge of −1 lies only about 0.06 eV higher than with four.", "With the Fermi level at the valence-band top, the formation energy is 11.40 eV at a charge of −3. By these runs that charge is never stable, and in a larger cell the defect may not keep it.", "The size correction reaches 1.7 eV in the first supercell, so the energy at a charge of +3 is less sure.", "The chemical potentials rest on energies at 0 K in r²SCAN, by our DFT code, of the elements, the host and any competing phases, each relaxed within its symmetry and searched for lower magnetic states in small cells. Those phases were picked from lists of known and predicted crystals by earlier calculations and learned potentials' estimates, so one may have been missed. Unmeasured cells that seem to be only the host with a little of the guest weren't counted.", "The formation energy depends only on the difference between the two chemical potentials, and other pairs may give the same."], "on HSE06": ["Our DFT code then relaxed the perfect cell and twelve of the defect's structures in HSE06, on the same lattice. The perfect cell's atoms hardly moved. The valence-band top and the gap of 2.31 eV are HSE06's by our DFT code for the crystal's own cell, whose atoms were relaxed likewise, but on a k-mesh and with its symmetry kept. That hardly changed the gap.", "At each structure's end our DFT code searched for a lower electronic state, with the net spin free. The atoms were held in that search, so it can miss a state that is lower only once they have moved. At a charge of −3 it found a state 0.22 eV lower, with a net moment of 4.0 μB, which isn't counted, since a carrier is in a band or a wide orbital there, which gains too much by exchange with itself in so small a cell.", "With r²SCAN, VASP also relaxed the states that are stable or nearly so in a larger supercell, of 96 atoms whose images lie 13.4 Å apart, and corrected them likewise. That changed their energies by −0.11 eV at +2, −0.06 eV at +1, −0.05 eV at 0, −0.02 eV at −1 and −0.12 eV at −2. HSE06 wasn't run in that cell, and its energies at those charges are given the same changes. Any other charge takes the change of the nearest one that was repeated.", "As the Fermi level rises through the gap, the defect's charge goes from +1 to 0, then −1. (+1/0) lies 1.32 eV above the valence-band top and 0.99 eV below the conduction-band bottom. (0/−1) lies 1.97 eV above the valence-band top and 0.34 eV below the conduction-band bottom.", "Counting from the valence-band top, the study from r²SCAN's energies, in the same gap, has (+1/0) at 1.47 eV; (0/−1) at 2.09 eV.", "At a charge of +1, with two unpaired electrons and 80% of the atoms' spin on one Mo, it has 4 P at 2.37 Å, where Ga had 4 P at 2.37 Å. At a charge of 0, with three unpaired electrons and 73% of the atoms' spin on one Mo, it has 4 P at 2.41 Å, where Ga had 4 P at 2.37 Å. At a charge of −1, with four unpaired electrons and 69% of the atoms' spin on one Mo, it has 4 P at 2.45 Å, where Ga had 4 P at 2.37 Å.", "The defect's own relaxation in HSE06 gained 0.03 eV at +3, 0.02 eV at +2, 0.01 eV at +1, 0.01 eV at 0, 0.01 eV at −1, 0.01 eV at −2 and 0.01 eV at −3.", "At a charge of 0 the defect can capture a hole from the valence-band top, which frees 1.32 eV. The atoms then move, by 1.6 amu^½ Å in mass-weighted distance, and give 0.22 eV to phonons, so the emission peaks at 1.10 eV. Of that relaxation, 0.05 eV is the correction for the cell's size, mostly for the ions' polarisation beyond it. The motion and its forces are only those within the cell. By the forces that set off that motion, the phonons' mean energy is 42 meV, and so the Huang–Rhys factor is 5.1. That makes the band 0.23 eV wide at half its height in the cold, and 0.27 eV at 300 K. The two states' parabolas cross 1.4 eV up, which is the classical barrier to capture without light. Any error in HSE06's gap passes into these energies. Stiff modes rule the phonons' mean energy, so the Huang–Rhys factor is a lower bound. This isn't the light of a transition within Mo's own d or f shells, which wasn't calculated. This hybrid's light, as it's calculated here, wasn't checked against measurement.", "Where Mo has a partly filled d or f shell, its levels are less sure, since its starting structures and spins come from semilocal functionals, and a hybrid too can misplace such a shell."], "on DD-RSH-CAM": ["Our DFT code then relaxed the perfect cell and twelve of the defect's structures in DD-RSH-CAM, on the same lattice. The perfect cell's atoms moved by up to 0.01 Å, which gained 0.01 eV, and the defect's structures were given the same moves beforehand. The valence-band top and the gap of 2.46 eV are DD-RSH-CAM's by our DFT code for the crystal's own cell, whose atoms were relaxed likewise, but on a k-mesh and with its symmetry kept. That widened the gap by 0.01 eV. DD-RSH-CAM's share of exact exchange falls from 100% at short range to 13% at long range, which is the inverse of the crystal's electronic permittivity, and is half way between at 0.4 Å.", "At each structure's end our DFT code searched for a lower electronic state, with the net spin free. The atoms were held in that search, so it can miss a state that is lower only once they have moved. At a charge of −3 it found a state 0.35 eV lower, with a net moment of 4.0 μB, which isn't counted, since a carrier is in a band or a wide orbital there, which gains too much by exchange with itself in so small a cell.", "With r²SCAN, VASP also relaxed the states that are stable or nearly so in a larger supercell, of 96 atoms whose images lie 13.4 Å apart, and corrected them likewise. That changed their energies by −0.11 eV at +2, −0.06 eV at +1, −0.05 eV at 0, −0.02 eV at −1 and −0.12 eV at −2. DD-RSH-CAM wasn't run in that cell, and its energies at those charges are given the same changes. Any other charge takes the change of the nearest one that was repeated.", "As the Fermi level rises through the gap, the defect's charge goes from +1 to 0, then −1. (+1/0) lies 1.38 eV above the valence-band top and 1.08 eV below the conduction-band bottom. (0/−1) lies 2.05 eV above the valence-band top and 0.41 eV below the conduction-band bottom.", "Counting from the valence-band top, the study from r²SCAN's energies, in HSE06's gap of 2.3 eV, has (+1/0) at 1.47 eV; (0/−1) at 2.09 eV. That puts (+1/0) 0.84 eV and (0/−1) 0.21 eV below HSE06's conduction-band bottom.", "At a charge of +1, with two unpaired electrons and 84% of the atoms' spin on one Mo, it has 4 P at 2.38 Å, where Ga had 4 P at 2.38 Å. At a charge of 0, with three unpaired electrons and 76% of the atoms' spin on one Mo, it has 4 P at 2.41 Å, where Ga had 4 P at 2.38 Å. At a charge of −1, with four unpaired electrons and 71% of the atoms' spin on one Mo, it has 4 P at 2.45 Å, where Ga had 4 P at 2.38 Å.", "The defect's own relaxation in DD-RSH-CAM gained 0.06 eV at +3, 0.04 eV at +2, 0.02 eV at +1, 0.02 eV at 0, 0.02 eV at −1, 0.01 eV at −2 and 0.02 eV at −3.", "At a charge of 0 the defect can capture a hole from the valence-band top, which frees 1.38 eV. The atoms then move, by 1.7 amu^½ Å in mass-weighted distance, and give 0.23 eV to phonons, so the emission peaks at 1.15 eV. Of that relaxation, 0.05 eV is the correction for the cell's size, mostly for the ions' polarisation beyond it. The motion and its forces are only those within the cell. By the forces that set off that motion, the phonons' mean energy is 42 meV, and so the Huang–Rhys factor is 5.5. That makes the band 0.23 eV wide at half its height in the cold, and 0.28 eV at 300 K. The two states' parabolas cross 1.4 eV up, which is the classical barrier to capture without light. Any error in DD-RSH-CAM's gap passes into these energies. Stiff modes rule the phonons' mean energy, so the Huang–Rhys factor is a lower bound. This isn't the light of a transition within Mo's own d or f shells, which wasn't calculated. This hybrid's light, as it's calculated here, wasn't checked against measurement.", "Where Mo has a partly filled d or f shell, its levels are less sure, since its starting structures and spins come from semilocal functionals, and a hybrid too can misplace such a shell."]}, "run_times": ["HSE06 single point, with a search for lower states, in our DFT code, 2 runs (48 atoms): 61 to 92 s each on 8 vCPUs (AMD EPYC, Intel Xeon).", "HSE06 relaxation, with a search for lower states, in our DFT code, 13 runs (48 atoms): 26 to 1,154 s each on 8 vCPUs (AMD EPYC, Intel Xeon).", "HSE06 band edges of the host in our DFT code (8 atoms): 6 s on 16 vCPUs (AMD EPYC).", "HSE06 relaxation of the host's own cell in our DFT code (8 atoms): 13 s on 8 vCPUs (AMD EPYC).", "HSE06 band edges of the host in our DFT code (8 atoms): 11 s on 8 vCPUs (AMD EPYC).", "DD-RSH-CAM single point, with a search for lower states, in our DFT code, 2 runs (48 atoms): 70 to 113 s each on 8 vCPUs (AMD EPYC, Intel Xeon).", "DD-RSH-CAM relaxation, with a search for lower states, in our DFT code, 13 runs (48 atoms): 40 to 1,291 s each on 8 vCPUs (AMD EPYC, Intel Xeon).", "DD-RSH-CAM band edges of the host in our DFT code (8 atoms): 5 s on 16 vCPUs (AMD EPYC).", "DD-RSH-CAM relaxation of the host's own cell in our DFT code (8 atoms): 17 s on 8 vCPUs (AMD EPYC).", "DD-RSH-CAM band edges of the host in our DFT code (8 atoms): 25 s on 8 vCPUs (Intel Xeon).", "HSE06 single point of a reference in our DFT code, 2 runs (1 to 4 atoms): 11 to 23 s each on 8 vCPUs (AMD EPYC).", "r²SCAN single point, with a search for lower states, in our DFT code, 4 runs (48 atoms): 29 to 87 s each on 8 vCPUs (AMD EPYC, Intel Xeon).", "r²SCAN single point of a reference in our DFT code, 2 runs (1 to 4 atoms): 4 s each on 8 vCPUs (AMD EPYC)."]}